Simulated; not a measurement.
{"formula": "CH3N5OZn", "space_group": "Pbcm", "property": "relaxed structure and formation energy", "method": {"name": "r²SCAN+rVV10", "program": "dft", "known_error": "On molecular and organic crystals with hydrogen in our tests, none with a Hubbard U, it put 14 formation energies 0.1 eV per atom below their measured enthalpies, and made volumes 5% too small, on average. Its competing phases and elements may have used any of our builds. Put on one zero, their energies agreed within 0.13 meV per atom in nine of ten, but about one magnetic run in fifty ended in another state."}, "notes": ["The hull is built from a list of measured and predicted phases of these elements, in the same method. Most of those were relaxed by a learned potential and then loosely by DFT, which in a few left the potential's cell as it was.", "The formation energy leaves out zero-point energy, which matters with so much hydrogen, and in our tests those of compounds rich in N–H bonds lay 0.06 to 0.19 eV per atom below their measured enthalpies.", "An organic compound can lie far above the hull and still keep, since its bonds change only over high barriers.", "The groups are judged by their atoms' distances, and leave out bonds to metals.", "A label such as N1 counts that element's sites, in the structure's order.", "The formation energy is relative to hcp Zn, graphite, O₂ molecules, N₂ molecules and H₂ molecules.", "Our list of phases has no other structure of this formula, so none was compared.", "The gap in r²SCAN+rVV10 is typically 20 to 30% too narrow, by our tests."], "structure": {"cell": {"a": 6.252, "b": 10.347, "c": 6.512}, "sites": [["Zn", "4d", 0.25, 0.2135, 0.25], ["C", "4d", 0.0489, 0.4753, 0.25], ["O", "4c", 0.4008, 0.25, 0], ["N", "4d", 0.0192, 0.3467, 0.25], ["N", "4d", 0.1441, 0.0333, 0.25], ["N", "4d", 0.1959, 0.828, 0.25], ["N", "4d", 0.2372, 0.5357, 0.25], ["N", "4d", 0.2912, 0.9378, 0.25], ["H", "4c", 0.5545, 0.25, 0], ["H", "4d", 0.2415, 0.6337, 0.25], ["H", "4d", 0.3769, 0.4854, 0.25]], "relaxed_in": "r²SCAN+rVV10", "before_relaxation": {"source": "a measured one from the Crystallography Open Database", "space_group": "Pbcm", "cell": {"a": 6.345, "b": 10.43, "c": 6.621}, "sites": [["Zn", "4d", 0.2502, 0.22, 0.25], ["C", "4d", 0.051, 0.4831, 0.25], ["O", "4c", 0.3995, 0.25, 0], ["N", "4d", 0.0245, 0.3556, 0.25], ["N", "4d", 0.1376, 0.0404, 0.25], ["N", "4d", 0.1873, 0.8361, 0.25], ["N", "4d", 0.2365, 0.5428, 0.25], ["N", "4d", 0.2833, 0.9447, 0.25], ["H", "4c", 0.5408, 0.25, 0], ["H", "4d", 0.2416, 0.6252, 0.25], ["H", "4d", 0.3513, 0.4989, 0.25]]}}, "values": {"formation_energy_eV_per_atom": -0.311, "energy_above_hull_meV_per_atom": 152, "cohesive_energy_eV_per_atom": 4.24, "band_gap_eV": 3.8, "gap_is_direct": true, "least_direct_gap_eV": 3.8, "density_g_per_cm3": 2.62, "volume_Å3_per_atom": 9.57, "magnetic_order": "none", "covalent_groups_of_non_metals_per_formula_unit": {"CH2N5": 1, "OH": 1}, "dimensions_of_bonding": 2, "is_polar": false, "nearest_neighbours_Å": {"O–H": 0.96, "N–H": 1.01, "N–N": 1.28, "C–N": 1.33, "Zn–O": 1.92}, "neighbours": {"Zn": "2 O at 1.92 Å and 2 N at 1.98 and 2.00 Å [ZnO₂N₂ tetrahedron, angles 103 to 116°]", "C": "3 N (1 at 1.33, 1 at 1.34 and 1 at 1.35 Å)", "O": "1 H at 0.96 Å and 2 Zn at 1.92 Å (Zn–O–Zn 121°)", "N1 and N2": "1 C at 1.34 to 1.35 Å, 1 N at 1.35 to 1.36 Å (C–N–N 106 to 107°) and 1 Zn at 1.98 to 2.00 Å", "N3 and N5": "2 N at 1.28 to 1.36 Å (109 to 110° apart)", "N4": "2 H at 1.01 and 1.02 Å (119° apart) and 1 C at 1.33 Å", "H1": "1 O at 0.96 Å, facing 2 N at 2.40 Å (O–H···N 131°)", "H2 and H3": "1 N at 1.01 to 1.02 Å, facing 1 N at 2.03 to 2.13 Å (N–H···N 163 to 170°)"}, "shortest_distances_of_other_pairs_Å": {"Zn–Zn": 3.34}, "lowest_mixture_of_other_formulas": [{"formula": "C3H6N6", "space_group": "P2_1/c", "share_of_atoms": 0.455, "formation_energy_eV_per_atom": -0.23}, {"formula": "N2", "space_group": "P4_2/mnm", "share_of_atoms": 0.242, "formation_energy_eV_per_atom": -0.047, "structure_is_from": "the Materials Project"}, {"formula": "ZnO", "space_group": "P6_3mc", "share_of_atoms": 0.182, "formation_energy_eV_per_atom": -1.665, "structure_is_from": "the Materials Project"}, {"formula": "NH3", "space_group": "P2_13", "share_of_atoms": 0.121, "formation_energy_eV_per_atom": -0.365, "structure_is_from": "the Materials Project"}], "energy_above_that_mixture_meV_per_atom": 152}, "measured": ["Measured at an unlisted temperature: a = 6.345 Å, b = 10.430 Å and c = 6.621 Å (Wang et al., Crystal Growth & Design, 2007; COD 4504333). The relaxed volume is 3.9% smaller. In the measured cell, the relaxed fractional coordinates put every atom but H within 0.11 Å of its measured place, and every H within 0.22 Å. A measured place of H is often rough, above all where it was found with X-rays, which hardly see H and put it too near the atom that it is bonded to.", "Measured: volume 9.96 Å³/atom (293 K, diffraction)."], "notes_on_the_results": {"notes": ["DFT reaches this structure both by itself and after a learned potential has taken the relaxation's first steps. No distortion of lower symmetry was looked for, except any that an order of spins or orbitals brings, so the crystal may be unstable against one.", "Through its 2 O and 2 N, Zn shares corners with 2 Zn (Zn–O–Zn 121°) and 2 C. Through its 3 N, C shares corners with 2 Zn.", "The strongest bonds, judged by their lengths, form layers, and the shortest contact between those is N–H at 2.13 Å. Between atoms other than H it is O–N at 3.11 Å.", "The relaxed crystal is itself among the listed phases, and the Materials Project or the COD lists a sample in its space group.", "No moments survive from a start with parallel spins.", "The band gap is direct, at the zone-boundary point k = (0.5, 0, 0). Here k is in the reciprocal axes of the conventional cell."]}, "run_times": {"relaxation_and_ground_state": ["The learned potential PET-MAD, first guess at the structure, which DFT may not use (44 atoms): 16 s on 4 vCPUs (AMD EPYC).", "r²SCAN+rVV10 single point, 2 runs (44 atoms, 24 k-points, spin-polarised): 12 to 13 s each on 16 vCPUs (AMD EPYC).", "r²SCAN+rVV10 relaxation, 3 runs (44 atoms): from 16 s (90 k-points, 2 steps) to 21 s (24 k-points, 11 steps) on 16 vCPUs (AMD EPYC), summing to 54 s.", "r²SCAN+rVV10 single point with band energies, 3 runs (44 atoms, 24 k-points): from 10 s (bands at 13 k-points) to 14 s (bands at 57 k-points) on 16 vCPUs (AMD EPYC), summing to 34 s.", "Together these used 31 vCPU-minutes."]}}